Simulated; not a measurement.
{"fragment": "Al(acac)(CH3)", "formula": "AlC6H10O2", "abbreviations": {"acac": "acetylacetonate, C5H7O2"}, "face": "Al₃Sc(111)", "about": "Part of a network of reactions for the thermal atomic layer deposition of Al3Sc on itself. The slab was cut from the crystal at rev-vdW-DF2's lattice (a = 4.094 Å), and is 7.3 Å thick, with its lowest 50% of atoms held and Al and Sc outermost. In rev-vdW-DF2 it had the lowest surface energy of 9 endings of 5 low-index faces that aren't polar, each in its smallest cell, at chemical potentials midway between those of the film's equilibria with its two neighbouring solids. In rev-vdW-DF2's tests of this slab with Cl, CO and an adatom, a finer k-mesh than the energies' moved an energy of adsorption by up to 0.03 eV (2.3%), a wider cell (where the site was the same) by 0.04 eV (2.8%), and more held layers by 0.11 eV (7.6%), where the percentages are of those energies' mean size.", "method": "Plane-wave PAW DFT. rev-vdW-DF2 made the structures and vibrations, from starts that learned potentials proposed, and r²SCAN+rVV10, optB88-vdW and RPBE are single points on those structures. optB88-vdW is close kin to rev-vdW-DF2, so their agreement shows little, and RPBE has no dispersion, so it binds large fragments too weakly. A star marks what is adsorbed. Each fragment is alone in its cell on a clean face, where a film that grows is crowded and rough. Energies are electronic, with no zero-point energy unless they say so. The slab is Al48Sc16, with its lowest 32 atoms held, in a cell of 1.16 nm² by 25 Å, with a dipole correction. Its k-mesh is 2×2 shifted for structures and 3×3 shifted for energies, which are extrapolated from a Gaussian smearing of 0.2 eV. Each energy had a search for lower electronic states. rev-vdW-DF2's also tested for a magnet, and the other methods have spin only where it found one. Free molecules and solids were relaxed in rev-vdW-DF2 too, in cells and meshes of their own, and each method has one cutoff for them and the slab. Atoms count as bonded within 1.22 times the sum of their covalent radii plus 0.1 Å, and hollows of different stacking aren't told apart. Wavenumbers are with the slab held still, so by the reduced mass the stretch of a bond to one of its atoms is too low, by up to about half where that atom is much the lighter.", "search": "The learned potential PET-MAD relaxed 112 starts, which were made by docking it at random sites. It then tried 96 changes to the lowest. Another learned potential relaxed 144 more starts. DFT relaxed 5 of the proposed structures.", "known_errors": ["Against 9 binding energies of H, O and small molecules on Ru, Rh and Ir, derived from measurements, the mean absolute error was 0.33 eV (29% of the mean size) in rev-vdW-DF2, 0.49 (43%) in r²SCAN+rVV10, 0.33 (29%) in optB88-vdW and 0.29 (25%) in RPBE. In rev-vdW-DF2, all of them were too strong. RPBE's error is mostly that of NH₃ and two alkanes, which it binds too weakly or not at all. In rev-vdW-DF2, 7 differences between them of over 0.2 eV (0.61 on average) were 25% off, and 100% had the right sign. So rev-vdW-DF2 missed our pass mark (0.2 eV and 25%, with differences under 50% off and 85% right in sign). Trends between faces are barely tested. No measured case had a halogen, a precursor or a large ligand, or was on Mo or a compound.", "In all 26 whole reactions that were checked against tabulated enthalpies (of metal halides, carbonyls and RuO₄), all four methods put the way from the gaseous precursor to the film too far uphill, by a mean 1.6 to 1.9 eV a molecule (47% to 57% of the mean size). Their spread doesn't show this error, and how it's shared among the steps is unknown.", "A random 75 early fragments were searched again, about three times as hard and from another seed. In rev-vdW-DF2 that found a state over 0.1 eV lower (3% of a mean formation energy) in 6 of them, by at most 0.8 eV. The larger ones among them had had about 50 to 65 starts on PET-MAD, where later ones have 112."], "first_starts_that_became_something_else_on_PET-MAD": {"Al(acac)* + CH3*": 3, "Al(cyclo[C(CH3)(O)C(CH3)(O)CH])(CH3)*": 1, "AlO(CH3CCHC(CH3)O)(CH3)*": 1}, "formation_energy_eV": {"reaction": "Al(solid) + 6 CH4(g) + 2 H2O(g) → Al(acac)(CH3)* + 9 H2(g)", "rev-vdW-DF2": 2.84, "r²SCAN+rVV10": 3.45, "optB88-vdW": 2.4, "RPBE": 5.47, "range": "3.07 eV, 87% of their mean size (1.05 eV without RPBE)", "signs": "agree"}, "in_rev-vdW-DF2": {"bonded": "Al to 2 Al and 1 Sc; O to 1 Sc; O to 2 Al and 1 Sc", "bonds_to_the_slab_Å": {"Al1–Al(s)": [2.69, 2.79], "Al1–Sc(s)": [3.08], "O11–Sc(s)": [2.22], "O19–Al(s)": [1.93, 1.97], "O19–Sc(s)": [2.19]}, "own_bonds_Å": {"Al1–C2": 1.97, "C6–C10": 1.49, "Al1–O11": 1.89, "C10–O11": 1.38, "C10–C12": 1.36, "Al1–C14": 2.09, "C12–C14": 1.48, "C14–C15": 1.51, "C14–O19": 1.59}, "bader_charge_e": -1.38, "bader_charges_e": {"Al1": 1.89, "C2": -0.7, "C6": 0.03, "C10": 0.46, "O11": -1.35, "C12": -0.06, "C14": -0.28, "C15": 0.02, "O19": -1.45}, "work_function_eV": {"clean": 4.43, "with_it": 3.95}, "d_band_centre_of_the_bonded_atoms_when_clean_eV": 1.95, "largest_move_of_a_slab_atom_Å": 0.27, "wavenumbers_cm-1": "67 73 87 101 111 124 132 147 165 189 209 249 251 274 321 339 366 402 437 461 519 547 594 616 636 644 656 777 888 922 983 999 1012 1066 1158 1164 1173 1275 1351 1353 1395 1403 1406 1414 1422 1431 1573 2888 2917 2925 2940 2973 2992 2998 3013 3019 3038", "poses_and_their_eV_above_it_on_the_structures_mesh": [["Al to 2 Al and 1 Sc; O to 1 Sc; O to 2 Al and 1 Sc", 0.0], ["Al to 1 Al and 1 Sc; C to 1 Al and 1 Sc; O to 1 Al and 1 Sc; C to 1 Sc (×2); O to 1 Sc", 0.03], ["Al to 2 Al and 1 Sc; C to 1 Sc; H to 1 Sc; C to 1 Al and 1 Sc; O to 1 Al; C to 1 Al", 0.22], ["Al to 2 Al and 1 Sc", 0.28]], "structure_Å": "Al1 0.00 0.00 2.15; C2 -1.08 0.53 3.70; H3 -2.09 0.08 3.67; H4 -0.60 0.21 4.64; H5 -1.21 1.62 3.74; C6 2.00 -3.24 3.40; H7 3.01 -3.26 3.84; H8 1.93 -4.05 2.65; H9 1.26 -3.46 4.18; C10 1.71 -1.92 2.78; O11 0.48 -1.83 2.17; C12 2.51 -0.82 2.85; H13 3.47 -0.90 3.36; C14 2.03 0.48 2.34; C15 2.37 1.66 3.23; H16 1.89 1.54 4.21; H17 2.00 2.61 2.80; H18 3.46 1.74 3.39; O19 2.76 0.83 0.97; Sc(s) 0.01 -2.25 0.05; Al(s) 1.37 0.30 -0.26; Al(s) -1.51 0.26 -0.06; Sc(s) 2.86 2.73 -0.11; Al(s) 4.36 0.17 0.03"}, "doubts": ["Some of these results are doubtful; see the notes after them."], "notes_on_the_results": {"doubts": ["In DFT 1 of its 5 starts didn't stay whole, and the lowest of those became Al(CH3CCHC(CH3)O)(CH3)* + O*, so this minimum may be a high and short-lived one, whose energy is no guide to how strongly the face binds it."]}, "run_times": ["a search for a fragment's poses with the learned potential PET-MAD (83 atoms): 647 s on 16 vCPUs (AMD EPYC).", "relaxations with a learned potential, and not DFT (83 atoms): 35 s on one shared H100.", "rev-vdW-DF2 relaxation of a slab, 6 runs (64 to 83 atoms): 17 to 942 s each on 16 vCPUs (AMD EPYC, Intel Xeon).", "rev-vdW-DF2 single point on a slab, with a search for lower electronic states, 4 runs (64 to 83 atoms): 14 to 325 s each on 16 vCPUs (AMD EPYC, Intel Xeon).", "r²SCAN+rVV10 single point on a slab, with a search for lower electronic states, 2 runs (64 to 83 atoms): 59 to 119 s each on 16 vCPUs (AMD EPYC, Intel Xeon).", "optB88-vdW single point on a slab, with a search for lower electronic states, 2 runs (64 to 83 atoms): 23 to 142 s each on 16 vCPUs (AMD EPYC, Intel Xeon).", "RPBE single point on a slab, with a search for lower electronic states, 2 runs (64 to 83 atoms): 12 to 27 s each on 16 vCPUs (AMD EPYC).", "rev-vdW-DF2 force constants of an adsorbate by finite differences in the DFT code, 4 runs (83 atoms): 394 to 738 s each on 16 vCPUs (AMD EPYC, Intel Xeon)."]}